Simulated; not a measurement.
{"series": "Exchange of X in MgX2 with H2O, in the gas", "what_changes": "the ligand X", "about": "These values are gathered from the members' own records, and the series may have further members that aren't given here. A pair of members is compared in the methods that have both. The methods disagree on it if two put it in opposite orders, each by more than any stated margin, and it's otherwise too close to tell if one is within that margin. Signs are counted likewise. A percentage is null where the mean size is within the margin. Agreement between methods doesn't show that they're right.", "quantities": [{"quantity": "the reaction's enthalpy at 298 K, in kJ/mol", "methods_and_checks": ["Single points, in Gaussian bases, on PBE0-D3(BJ) structures, with shared vibrational and spin–orbit terms. CCSD(T) is in a triple-zeta basis, with MP2's correction to quadruple zeta. A member may never have been made. The check that follows covers only the members that are marked as within it. On 30 measured exchange enthalpies (nearly all the mean, per ligand, of replacing all of a centre's halides, methyls or hydrides with HF or water), ωB97M-V is off by a mean of 5 kJ/mol (11%), and passes the marks that were set beforehand."], "members": [{"member": "MgCp2 (X = Cp)", "ωB97M-V": 38.5, "PBE0-D3(BJ)": 46.4, "r²SCAN-D4": 43.6, "ωB97M(2)": 39.8, "CCSD(T)": 35.9}, {"member": "Mg(EtCp)2 (X = EtCp, ethylcyclopentadienyl)", "ωB97M-V": 37.0, "PBE0-D3(BJ)": 43.6, "r²SCAN-D4": 38.6, "ωB97M(2)": 37.7, "CCSD(T)": 34.8}, {"member": "MgH2 (X = H)", "ωB97M-V": -104.8, "PBE0-D3(BJ)": -98.5, "r²SCAN-D4": -112.7, "ωB97M(2)": -105.1, "CCSD(T)": -111.1}, {"member": "MgMe2 (X = Me)", "ωB97M-V": -136.4, "PBE0-D3(BJ)": -130.9, "r²SCAN-D4": -142.0, "ωB97M(2)": -137.0, "CCSD(T)": -140.6}, {"member": "MgEt2 (X = Et)", "ωB97M-V": -153.6, "PBE0-D3(BJ)": -147.0, "r²SCAN-D4": -158.9, "ωB97M(2)": -153.5, "CCSD(T)": -156.8}, {"member": "MgF2 (X = F)", "ωB97M-V": 56.6, "PBE0-D3(BJ)": 56.8, "r²SCAN-D4": 58.0, "ωB97M(2)": 56.8, "CCSD(T)": 55.2}, {"member": "MgBr2 (X = Br)", "ωB97M-V": 80.1, "PBE0-D3(BJ)": 87.3, "r²SCAN-D4": 81.3, "ωB97M(2)": 83.4, "CCSD(T)": 76.9}, {"member": "MgI2 (X = I)", "ωB97M-V": 76.9, "PBE0-D3(BJ)": 86.9, "r²SCAN-D4": 78.1, "ωB97M(2)": 81.6, "CCSD(T)": 73.4}, {"member": "Mg(NMe2)2 (X = NMe2, dimethylamido)", "ωB97M-V": -70.1, "PBE0-D3(BJ)": -65.2, "r²SCAN-D4": -70.2, "ωB97M(2)": -68.1, "CCSD(T)": -67.4}, {"member": "Mg(NEtMe)2 (X = NEtMe, ethylmethylamido)", "ωB97M-V": -62.1, "PBE0-D3(BJ)": -56.0, "r²SCAN-D4": -60.7, "ωB97M(2)": -61.0, "CCSD(T)": -59.8}, {"member": "Mg(NEt2)2 (X = NEt2, diethylamido)", "ωB97M-V": -55.2, "PBE0-D3(BJ)": -49.1, "r²SCAN-D4": -54.7, "ωB97M(2)": -54.6, "CCSD(T)": -53.6}, {"member": "Mg(OMe)2 (X = OMe, methoxo)", "ωB97M-V": -0.9, "PBE0-D3(BJ)": 0.9, "r²SCAN-D4": 0.4, "ωB97M(2)": -0.7, "CCSD(T)": 1.5}, {"member": "Mg(OEt)2 (X = OEt, ethoxo)", "ωB97M-V": -0.3, "PBE0-D3(BJ)": 1.9, "r²SCAN-D4": 1.2, "ωB97M(2)": 0.3, "CCSD(T)": 3.1}, {"member": "Mg(OiPr)2 (X = OiPr, isopropoxo)", "ωB97M-V": 0.2, "PBE0-D3(BJ)": 2.3, "r²SCAN-D4": 1.4, "ωB97M(2)": 1.2, "CCSD(T)": 4.4}, {"member": "Mg(OtBu)2 (X = OtBu, tert-butoxo)", "ωB97M-V": 0.2, "PBE0-D3(BJ)": 2.3, "r²SCAN-D4": 1.2, "ωB97M(2)": 1.7, "CCSD(T)": 5.5}, {"member": "Mg(acac)2 (X = acac, acetylacetonato)", "ωB97M-V": 139.3, "PBE0-D3(BJ)": 138.4, "r²SCAN-D4": 139.2, "ωB97M(2)": 139.9, "CCSD(T)": 142.1}, {"member": "Mg(hfac)2 (X = hfac, hexafluoroacetylacetonato)", "ωB97M-V": 157.4, "PBE0-D3(BJ)": 158.3, "r²SCAN-D4": 160.2, "ωB97M(2)": 158.0}, {"member": "Mg(thd)2 (X = thd, 2,2,6,6-tetramethyl-3,5-heptanedionato)", "ωB97M-V": 137.8, "PBE0-D3(BJ)": 136.9, "r²SCAN-D4": 137.8, "ωB97M(2)": 138.4}, {"member": "Mg(Me-amd)2 (X = Me-amd, N,N'-dimethylacetamidinato)", "ωB97M-V": 47.3, "PBE0-D3(BJ)": 53.1, "r²SCAN-D4": 51.1, "ωB97M(2)": 50.2, "CCSD(T)": 53.0}, {"member": "Mg(iPr-amd)2 (X = iPr-amd, N,N'-diisopropylacetamidinato)", "ωB97M-V": 57.0, "PBE0-D3(BJ)": 61.9, "r²SCAN-D4": 58.2, "ωB97M(2)": 59.3}, {"member": "Mg(dmap)2 (X = dmap, 1-dimethylamino-2-propoxo)", "ωB97M-V": 69.3, "PBE0-D3(BJ)": 71.1, "r²SCAN-D4": 70.5, "ωB97M(2)": 70.9, "CCSD(T)": 74.5}], "agreement": {"margin": 4.0, "all methods": {"on_each_member's_sign": {"agree": 17, "disagree": 0, "too_close_to_tell": 4}, "on_each_pair's_order": {"agree": 197, "disagree": 0, "too_close_to_tell": 13}}, "PBE0-D3(BJ) against ωB97M-V": {"on_each_member's_sign": {"agree": 17, "disagree": 0, "too_close_to_tell": 4}, "on_each_pair's_order": {"agree": 199, "disagree": 0, "too_close_to_tell": 11}, "mean_difference": 4.15, "mean_absolute_difference_as_percent_of_the_mean_size": 6.1, "mean_absolute_difference_in_changes_between_members_as_percent_of_their_mean_size": 3.5}, "r²SCAN-D4 against ωB97M-V": {"on_each_member's_sign": {"agree": 17, "disagree": 0, "too_close_to_tell": 4}, "on_each_pair's_order": {"agree": 200, "disagree": 0, "too_close_to_tell": 10}, "mean_difference": 0.352, "mean_absolute_difference_as_percent_of_the_mean_size": 3.1, "mean_absolute_difference_in_changes_between_members_as_percent_of_their_mean_size": 3.0}, "ωB97M(2) against ωB97M-V": {"on_each_member's_sign": {"agree": 17, "disagree": 0, "too_close_to_tell": 4}, "on_each_pair's_order": {"agree": 200, "disagree": 0, "too_close_to_tell": 10}, "mean_difference": 1.19, "mean_absolute_difference_as_percent_of_the_mean_size": 1.8, "mean_absolute_difference_in_changes_between_members_as_percent_of_their_mean_size": 1.4}, "CCSD(T) against ωB97M-V": {"on_each_member's_sign": {"agree": 14, "disagree": 0, "too_close_to_tell": 4}, "on_each_pair's_order": {"agree": 142, "disagree": 0, "too_close_to_tell": 11}, "mean_difference": 0.5, "mean_absolute_difference_as_percent_of_the_mean_size": 5.5, "mean_absolute_difference_in_changes_between_members_as_percent_of_their_mean_size": 4.7}}}, {"quantity": "the saddle point's enthalpy over the separate reactants at 298 K, in kJ/mol", "methods_and_checks": ["Single points, in Gaussian bases, on PBE0-D3(BJ) structures, with shared vibrational and spin–orbit terms. CCSD(T) is in a triple-zeta basis, with MP2's correction to quadruple zeta. A member may never have been made. The check that follows covers only the members that are marked as within it. A check on 9 measured activation energies (of β-hydride elimination from alkyls of B, Al and Ga, and of the decay of SiH4, Si2H6 and GeH4) missed its marks, as only 5 gave a saddle in PBE0. With ωB97M-V added for such saddles, 9 of the same cases give one, and ωB97M-V is off by a mean of 10 kJ/mol (6.3%), and most on Si2H6, whose saddle lies under its products. Its changes between like molecules are 83% off, and too few are clear for a verdict. Any complex of the two reactants isn't calculated here. Where a Lewis acid meets a base such as NH3 or H2O, the barrier from their complex can be higher by 100 kJ/mol or more."], "members": [{"member": "MgCp2 (X = Cp)", "note": "In enthalpy the saddle lies below the separate products, so parting those takes more than this barrier.", "ωB97M-V": 24.5, "PBE0-D3(BJ)": 18.7, "r²SCAN-D4": 9.0, "ωB97M(2)": 27.3, "CCSD(T)": 27.4}, {"member": "Mg(EtCp)2 (X = EtCp, ethylcyclopentadienyl)", "note": "In enthalpy the saddle lies below the separate products, so parting those takes more than this barrier.", "ωB97M-V": 15.4, "PBE0-D3(BJ)": 9.6, "r²SCAN-D4": -1.7, "ωB97M(2)": 18.1, "CCSD(T)": 18.8}, {"member": "MgH2 (X = H)", "note": "The saddle lies below the separate reactants, which first bind to each other.", "ωB97M-V": -36.5, "PBE0-D3(BJ)": -45.9, "r²SCAN-D4": -58.5, "ωB97M(2)": -34.6, "CCSD(T)": -37.5}, {"member": "MgMe2 (X = Me)", "note": "The saddle lies below the separate reactants, which first bind to each other.", "ωB97M-V": -31.1, "PBE0-D3(BJ)": -40.7, "r²SCAN-D4": -51.3, "ωB97M(2)": -28.2, "CCSD(T)": -31.7}, {"member": "MgEt2 (X = Et)", "note": "The saddle lies below the separate reactants, which first bind to each other.", "ωB97M-V": -36.0, "PBE0-D3(BJ)": -45.0, "r²SCAN-D4": -55.5, "ωB97M(2)": -32.5, "CCSD(T)": -36.3}, {"member": "Mg(OMe)2 (X = OMe, methoxo)", "note": "The saddle lies below the separate reactants, which first bind to each other. In enthalpy the saddle lies below the separate products, so parting those takes more than this barrier.", "ωB97M-V": -79.5, "PBE0-D3(BJ)": -87.7, "r²SCAN-D4": -93.0, "ωB97M(2)": -79.0, "CCSD(T)": -79.6}, {"member": "Mg(OEt)2 (X = OEt, ethoxo)", "note": "The saddle lies below the separate reactants, which first bind to each other. In enthalpy the saddle lies below the separate products, so parting those takes more than this barrier.", "ωB97M-V": -79.3, "PBE0-D3(BJ)": -87.8, "r²SCAN-D4": -92.7, "ωB97M(2)": -78.5, "CCSD(T)": -78.8}, {"member": "Mg(OiPr)2 (X = OiPr, isopropoxo)", "note": "The saddle lies below the separate reactants, which first bind to each other. In enthalpy the saddle lies below the separate products, so parting those takes more than this barrier.", "ωB97M-V": -80.6, "PBE0-D3(BJ)": -88.9, "r²SCAN-D4": -93.8, "ωB97M(2)": -79.5, "CCSD(T)": -79.7}, {"member": "Mg(OtBu)2 (X = OtBu, tert-butoxo)", "note": "The saddle lies below the separate reactants, which first bind to each other. In enthalpy the saddle lies below the separate products, so parting those takes more than this barrier.", "ωB97M-V": -81.2, "PBE0-D3(BJ)": -89.9, "r²SCAN-D4": -94.1, "ωB97M(2)": -79.9, "CCSD(T)": -79.5}, {"member": "Mg(Me-amd)2 (X = Me-amd, N,N'-dimethylacetamidinato)", "note": "The saddle lies below the separate reactants, which first bind to each other. In enthalpy the saddle lies below the separate products, so parting those takes more than this barrier.", "ωB97M-V": -43.5, "PBE0-D3(BJ)": -48.1, "r²SCAN-D4": -52.9, "ωB97M(2)": -42.0, "CCSD(T)": -42.7}, {"member": "Mg(iPr-amd)2 (X = iPr-amd, N,N'-diisopropylacetamidinato)", "note": "PBE0-D3(BJ) gave no saddle here that could be followed down to both sides, so for this barrier the structures and vibrations of the saddle and the reactants are ωB97M-V's. The saddle lies below the separate reactants, which first bind to each other. In enthalpy the saddle lies below the separate products, so parting those takes more than this barrier. ", "ωB97M-V": -43.4, "PBE0-D3(BJ)": -46.2, "r²SCAN-D4": -49.6, "ωB97M(2)": -40.3}, {"member": "Mg(dmap)2 (X = dmap, 1-dimethylamino-2-propoxo)", "note": "The saddle lies below the separate reactants, which first bind to each other. In enthalpy the saddle lies below the separate products, so parting those takes more than this barrier.", "ωB97M-V": -72.3, "PBE0-D3(BJ)": -74.7, "r²SCAN-D4": -83.0, "ωB97M(2)": -70.3, "CCSD(T)": -70.4}], "agreement": {"margin": 4.0, "all methods": {"on_each_member's_sign": {"agree": 11, "disagree": 0, "too_close_to_tell": 1}, "on_each_pair's_order": {"agree": 52, "disagree": 3, "too_close_to_tell": 11}}, "PBE0-D3(BJ) against ωB97M-V": {"on_each_member's_sign": {"agree": 12, "disagree": 0}, "on_each_pair's_order": {"agree": 54, "disagree": 0, "too_close_to_tell": 12}, "mean_difference": -6.93, "mean_absolute_difference_as_percent_of_the_mean_size": 13.3, "mean_absolute_difference_in_changes_between_members_as_percent_of_their_mean_size": 7.1}, "r²SCAN-D4 against ωB97M-V": {"on_each_member's_sign": {"agree": 11, "disagree": 0, "too_close_to_tell": 1}, "on_each_pair's_order": {"agree": 52, "disagree": 3, "too_close_to_tell": 11}, "mean_difference": -14.5, "mean_absolute_difference_as_percent_of_the_mean_size": 27.9, "mean_absolute_difference_in_changes_between_members_as_percent_of_their_mean_size": 13.4}, "ωB97M(2) against ωB97M-V": {"on_each_member's_sign": {"agree": 12, "disagree": 0}, "on_each_pair's_order": {"agree": 58, "disagree": 0, "too_close_to_tell": 8}, "mean_difference": 2.01, "mean_absolute_difference_as_percent_of_the_mean_size": 3.9, "mean_absolute_difference_in_changes_between_members_as_percent_of_their_mean_size": 2.9}, "CCSD(T) against ωB97M-V": {"on_each_member's_sign": {"agree": 11, "disagree": 0}, "on_each_pair's_order": {"agree": 48, "disagree": 0, "too_close_to_tell": 7}, "mean_difference": 0.918, "mean_absolute_difference_as_percent_of_the_mean_size": 2.4, "mean_absolute_difference_in_changes_between_members_as_percent_of_their_mean_size": 3.9}}}]}